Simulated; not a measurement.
{"formula": "Ba2SnS4", "space_group": "Ama2", "property": "infrared spectrum", "method": {"name": "r²SCAN+rVV10, from the harmonic vibrations at Γ and the Born charges, with the response to a field in r²SCAN", "program": "dft", "known_error": "In our tests of r²SCAN on 200 measured infrared and Raman lines of 41 crystals, half of the frequencies were within 1.6% and nine in ten within 7%, soft ones worst, but no intensity was compared with a measurement."}, "notes": ["By symmetry, the optical modes are 8A2, seen in Raman spectra alone; and 11A1 + 8B1 + 12B2, seen in both Raman and infrared spectra.", "Only a few kinds of bond are examined in naming a mode's motion, so it may also stretch others.", "The lines are at their harmonic, transverse frequencies. Stability away from Γ wasn't calculated. Intensities are areas, averaged over directions and for a mole of the formula as it's written. A relative one has the largest as 100, and is null where symmetry forbids the line. Brackets give the direction of the field that is absorbed. Only the main shares of the kinetic energy are given.", "The values leave out spin–orbit coupling.", "The remaining notes are on the crystal's structure and ground state.", "The gap in r²SCAN+rVV10 is typically 20 to 30% too narrow, by our tests."], "caution": "Some of these results are doubtful; see the notes after them.", "values": {"infrared_active_lines": 31, "strongest_line_cm-1": 228, "its_intensity_km_per_mol": 292, "total_intensity_km_per_mol": 2110, "highest_polar_longitudinal_frequency_cm-1": 367, "lines": [{"frequency_cm-1": 42, "symmetry": "A2", "relative_intensity": null, "raman_active": true, "kinetic_energy": "Ba 90%"}, {"frequency_cm-1": 50, "symmetry": "B1 (∥ a)", "relative_intensity": 8, "raman_active": true, "kinetic_energy": "Ba 76%"}, {"frequency_cm-1": 54, "symmetry": "A2", "relative_intensity": null, "raman_active": true, "kinetic_energy": "Ba 91%"}, {"frequency_cm-1": 57, "symmetry": "A1 (∥ c)", "relative_intensity": 0, "raman_active": true, "kinetic_energy": "Ba 68%, Sn 17%, S 15%"}, {"frequency_cm-1": 58, "symmetry": "B2 (∥ b)", "relative_intensity": 0, "raman_active": true, "kinetic_energy": "Ba 40%, Sn 37%, S 23%", "motion": "shifts SnS₄ groups"}, {"frequency_cm-1": 63, "symmetry": "A1 (∥ c)", "relative_intensity": 4, "raman_active": true, "kinetic_energy": "Ba 41%, Sn 37%, S 22%"}, {"frequency_cm-1": 68, "symmetry": "B2 (∥ b)", "relative_intensity": 12, "raman_active": true, "kinetic_energy": "Ba 68%, S 16%, Sn 16%"}, {"frequency_cm-1": 74, "symmetry": "B1 (∥ a)", "relative_intensity": 0, "raman_active": true, "kinetic_energy": "Ba 91%"}, {"frequency_cm-1": 82, "symmetry": "A2", "relative_intensity": null, "raman_active": true, "kinetic_energy": "Sn 72%, S 27%", "motion": "shifts SnS₄ groups"}, {"frequency_cm-1": 86, "symmetry": "A1 (∥ c)", "relative_intensity": 3, "raman_active": true, "kinetic_energy": "Ba 69%, S 21%"}, {"frequency_cm-1": 88, "symmetry": "B2 (∥ b)", "relative_intensity": 16, "raman_active": true, "kinetic_energy": "Ba 77%"}, {"frequency_cm-1": 102, "symmetry": "B1 (∥ a)", "relative_intensity": 9, "raman_active": true, "kinetic_energy": "Ba 48%, Sn 35%, S 17%"}, {"frequency_cm-1": 116, "symmetry": "A1 (∥ c)", "relative_intensity": 20, "raman_active": true, "kinetic_energy": "Ba 51%, Sn 32%, S 17%"}, {"frequency_cm-1": 119, "symmetry": "B2 (∥ b)", "relative_intensity": 2, "raman_active": true, "kinetic_energy": "Ba 69%, Sn 17%"}, {"frequency_cm-1": 126, "symmetry": "B2 (∥ b)", "relative_intensity": 0, "raman_active": true, "kinetic_energy": "Ba 70%, Sn 20%"}, {"frequency_cm-1": 131, "symmetry": "B1 (∥ a)", "relative_intensity": 0, "raman_active": true, "kinetic_energy": "S 93%", "motion": "turns SnS₄ groups"}, {"frequency_cm-1": 138, "symmetry": "A2", "relative_intensity": null, "raman_active": true, "kinetic_energy": "S 93%", "motion": "turns SnS₄ groups"}, {"frequency_cm-1": 148, "symmetry": "A2", "relative_intensity": null, "raman_active": true, "kinetic_energy": "S 97%", "motion": "turns SnS₄ groups"}, {"frequency_cm-1": 151, "symmetry": "B2 (∥ b)", "relative_intensity": 23, "raman_active": true, "kinetic_energy": "S 81%"}, {"frequency_cm-1": 152, "symmetry": "A1 (∥ c)", "relative_intensity": 2, "raman_active": true, "kinetic_energy": "S 77%, Sn 17%"}, {"frequency_cm-1": 158, "symmetry": "B1 (∥ a)", "relative_intensity": 4, "raman_active": true, "kinetic_energy": "S 90%", "motion": "turns SnS₄ groups"}, {"frequency_cm-1": 171, "symmetry": "B1 (∥ a)", "relative_intensity": 40, "raman_active": true, "kinetic_energy": "S 91%", "motion": "bends SnS₄ groups"}, {"frequency_cm-1": 174, "symmetry": "B2 (∥ b)", "relative_intensity": 59, "raman_active": true, "kinetic_energy": "S 88%", "motion": "bends SnS₄ groups"}, {"frequency_cm-1": 175, "symmetry": "A1 (∥ c)", "relative_intensity": 2, "raman_active": true, "kinetic_energy": "S 90%", "motion": "bends SnS₄ groups"}, {"frequency_cm-1": 182, "symmetry": "A2", "relative_intensity": null, "raman_active": true, "kinetic_energy": "S 91%", "motion": "bends SnS₄ groups"}, {"frequency_cm-1": 183, "symmetry": "A1 (∥ c)", "relative_intensity": 89, "raman_active": true, "kinetic_energy": "S 83%", "motion": "bends SnS₄ groups"}, {"frequency_cm-1": 194, "symmetry": "B2 (∥ b)", "relative_intensity": 8, "raman_active": true, "kinetic_energy": "S 90%", "motion": "bends SnS₄ groups"}, {"frequency_cm-1": 228, "symmetry": "B1 (∥ a)", "relative_intensity": 100, "raman_active": true, "kinetic_energy": "S 82%", "motion": "bends SnS₄ groups"}, {"frequency_cm-1": 235, "symmetry": "A2", "relative_intensity": null, "raman_active": true, "kinetic_energy": "S 98%", "motion": "bends SnS₄ groups"}, {"frequency_cm-1": 246, "symmetry": "A1 (∥ c)", "relative_intensity": 82, "raman_active": true, "kinetic_energy": "S 90%", "motion": "bends SnS₄ groups"}, {"frequency_cm-1": 248, "symmetry": "B2 (∥ b)", "relative_intensity": 28, "raman_active": true, "kinetic_energy": "S 89%", "motion": "bends SnS₄ groups"}, {"frequency_cm-1": 314, "symmetry": "A1 (∥ c)", "relative_intensity": 10, "raman_active": true, "kinetic_energy": "S 81%, Sn 19%", "motion": "stretches Sn–S antisymmetrically"}, {"frequency_cm-1": 315, "symmetry": "B2 (∥ b)", "relative_intensity": 37, "raman_active": true, "kinetic_energy": "S 83%, Sn 17%", "motion": "stretches Sn–S"}, {"frequency_cm-1": 330, "symmetry": "A1 (∥ c)", "relative_intensity": 6, "raman_active": true, "kinetic_energy": "S 97%", "motion": "stretches Sn–S"}, {"frequency_cm-1": 337, "symmetry": "B2 (∥ b)", "relative_intensity": 17, "raman_active": true, "kinetic_energy": "S 96%", "motion": "stretches Sn–S"}, {"frequency_cm-1": 340, "symmetry": "B1 (∥ a)", "relative_intensity": 75, "raman_active": true, "kinetic_energy": "S 80%, Sn 20%", "motion": "stretches Sn–S antisymmetrically"}, {"frequency_cm-1": 349, "symmetry": "A2", "relative_intensity": null, "raman_active": true, "kinetic_energy": "S 75%, Sn 24%", "motion": "stretches Sn–S antisymmetrically"}, {"frequency_cm-1": 350, "symmetry": "B2 (∥ b)", "relative_intensity": 16, "raman_active": true, "kinetic_energy": "S 77%, Sn 23%", "motion": "stretches Sn–S antisymmetrically"}, {"frequency_cm-1": 351, "symmetry": "A1 (∥ c)", "relative_intensity": 50, "raman_active": true, "kinetic_energy": "S 81%, Sn 19%", "motion": "stretches Sn–S antisymmetrically"}]}, "structure": {"cell": {"a": 10.34, "b": 10.694, "c": 7.582}, "sites": [["Ba", "4a", 0, 0, 0], ["Ba", "4b", 0.25, 0.1885, 0.4589], ["Sn", "4b", 0.25, 0.2795, 0.9715], ["S", "4b", 0.25, 0.0791, 0.8226], ["S", "4b", 0.25, 0.4335, 0.7413], ["S", "8c", 0.0591, 0.2819, 0.1529]], "relaxed_in": "r²SCAN+rVV10", "starting_structure": "a calculated one from the Open Quantum Materials Database"}, "ground_state": {"method": "r²SCAN+rVV10", "program": "dft", "energy_above_hull_meV_per_atom": 13, "magnetic_order": "none"}, "notes_on_the_results": {"notes": ["The second strongest line, at 183 cm⁻¹, is 89% as strong as the strongest, so a small error could make them change places.", "The Born charges, as means over directions and each element's atoms, are 2.65 for Ba, 2.95 for Sn and −2.06 for S. A line's dipole needn't follow from the mean Born charges, since their principal values run from 2.28 to 3.33 for Ba and from −2.49 to −1.57 for S.", "The remaining notes are on the crystal's structure and ground state.", "The crystal lies 13 meV per atom above another structure of this formula, one from the Materials Project in space group P2_1/c."]}, "run_times": {"this_property": ["r²SCAN+rVV10 finite-difference Γ-point phonons with their ground state (14 atoms, 48 k-points): 2.8 min on 16 vCPUs (Intel Xeon).", "r²SCAN DFPT permittivity and Born charges with their ground state (14 atoms, 48 k-points, further k-points of its own for the field's response): 28 s on 16 vCPUs (Intel Xeon).", "Together these used 52 vCPU-minutes."]}}